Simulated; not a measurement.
{"property": "core-level binding energies and their shifts (XPS)", "surface": "Si₀.₅Ge₀.₅(100), with OH on each dimer's Si and H on its Ge, on alternate sides of the row", "species": "O2 (oxygen), after a reaction on the surface. 2 of its O are each bonded to 1 Si of the surface. It has gone into one of the slab's bonds. Within the slab 1 Si–Si bond opened.", "structure_from": "r²SCAN+rVV10 in our DFT code relaxed it, after a search with a learned potential. That search was for the whole adsorbate and met this product on the way, so other products may lie lower, and the barrier to it wasn't calculated. In that functional it lies at -2.44 eV from the clean slab and the free adsorbate.", "series": ["Core levels of the products of the adsorption of light diatomic gases on Si₀.₅Ge₀.₅(100), with OH on each dimer's Si and H on its Ge, on alternate sides of the row, changing the molecule", "Core levels of the products of the adsorption of oxidants on Si₀.₅Ge₀.₅(100), with OH on each dimer's Si and H on its Ge, on alternate sides of the row, changing the oxidant", "Core levels of the products of the adsorption of O2 on Si₀.₅Ge₀.₅(100), changing how the surface is ended"], "slab": "The slab was cut from the bulk crystal, with 7 atomic layers and an H-capped back. The lowest 2 layers and their H are held. The best arrangements from annealing with the learned potential PET-MAD-S were at most 0.01 eV lower in DFT. Here its cell has 28 Si, 28 Ge, 24 H and 6 O in all, on 1.22 nm², which makes 0.82 of the added species per nm². The alloy is one random arrangement, with each layer half Ge and every dimer Si–Ge, whereas Ge gathers at a real face.", "definition": "A binding energy is the energy that takes one electron out of that atom's core shell, with the other electrons relaxed and the nuclei held, as in the main line of an X-ray photoelectron spectrum (XPS). It counts from the clean face's vacuum level, with the substrate's own lines held where they are on the clean face, as spectra are aligned in practice. A measured spectrum counts from the sample's Fermi level, and so lies several eV lower, so it's the distances between the lines here, the substrate's included, that compare with one. A shift is this line less the other, so that a positive one is a higher binding energy. Its initial-state part is the change in the depth of the shell's Kohn–Sham level without a hole, and its final-state part is the rest, which is negative where the hole is better screened. Satellites, multiplets and vibrations are left out.", "method": "Plane-wave PAW DFT in VASP 6.6.1, in r²SCAN, HSE06 and PBEsol, all on that one structure, with a cutoff of 450 eV, real-space projectors, Gaussian smearing of 0.05 eV, a shifted 2×2 mesh, and the Coulomb kernel cut off across the vacuum. The PAW files are Si_GW, Ge_d, H and O. Each energy is the difference of two self-consistent total energies, with and without the hole (ΔSCF). The hole is spherical and has no spin, and the rest of the core is frozen. The runs have no spin. The electron leaves the slab. Our own classical correction turns the thin slab, with a hole in every cell, into a thick solid with one hole. It treats the hole as a charge in a layered dielectric (after Komsa and Pasquarello, Phys. Rev. Lett. 110, 095505, 2013), whose permittivity is the slab's own answer to a field in r²SCAN. With a hole the bands' fillings are held, with few or no empty bands, so VASP's warnings of too few bands and of their order are expected. The energy is minimised until a step gains under 3 meV, or for at most 16 steps (twice, if those still gain over 30), in PBEsol from the ground state's orbitals, and then in each other functional from the last one's. That aims at the state which grows out of the ground state, though where the hole pulls an empty level down, electrons can drift into it. Ge's 3d shell is in the valence, so a hole in its 3p shell stands in for one in 3d. HSE06 took one point of that mesh, plus r²SCAN's change from there to the whole mesh. Charges are Bader's, from critic2, and count the hole's own. They're only a rough guide to a shift, since a hole makes its atom's basin swell, and the border between two atoms of one element moves easily. So a species' gain of Bader electrons overstates what the hole draws from the slab, most of all where its atom is bonded to the surface. A bond here is a distance within about 0.4 Å of the sum of two covalent radii.", "scale": "The calculation gives only differences, so each functional is made to match one measured line of each element, which no shift depends on: O 1s at 539.9 eV in H2O gas (as given by Ozaki et al., 2016); Si 2p3/2 at 107.1 eV in SiH4 gas (our estimate from the 107.3 eV that Ozaki et al., 2016 give for Si 2p, which we take for the doublet's centre); Ge 3d5/2 at 36.85 eV in GeH4 gas (our estimate from the unresolved doublet's 36.9 eV in Perry and Jolly, 1973, on a later calibration).", "known_errors": "Our lab check was on bare and ended faces of Si, Ge, diamond and SiC, small organic molecules on Si and Ge, and bare III–V faces. r²SCAN missed 31 measured shifts between two lines of one element in one sample by 0.12 eV on average, or 25% of their mean size (HSE06 by 0.12 eV and PBEsol by 0.14 eV), and by 0.6 at most, and had the right sign in 24 of the 25 of 0.2 eV or more. It missed 6 distances between lines of unlike elements by 0.17 eV on average, or 0.06% (HSE06 by 0.16 eV and PBEsol by 0.24 eV), and by 0.3 at most. In a change of those from one species or surface to another it missed by 0.23 eV, or 25% of the changes' mean size. That met our own marks. On the molecules by which we chose the PAW files, r²SCAN's shifts differed on average from those of all-electron PySCF, whose whole core relaxes, by 0.03 eV for O (2%; 8 molecules; 0.05 eV in the final-state part alone), 0.18 eV for Si (7%; 6 molecules; 0.11 eV in the final-state part alone) and 0.04 eV for Ge (1%; 5 molecules; 0.10 eV in the final-state part alone). In tests on a few insulators and semiconductors, a line moved by 0.03 eV on average and 0.16 at most with the holes twice as far apart, at the same coverage (21 holes, in PBEsol); by 0.03 eV on average and 0.10 at most with a thicker slab (9 holes, in PBEsol); by 0.01 eV on average and 0.08 at most with a finer k-mesh (15 holes, in PBEsol); by 0.03 eV on average and 0.13 at most with a cutoff of 600 eV and exact projectors (9 holes, in r²SCAN). Between our thin slabs of one compound, the distance of the substrate's own lines from each other varies by up to about 0.4 eV (0.7 in SrTiO₃). No shift of a surface species from a free molecule was checked against measurements, and such a one also has the error of the face's vacuum level. The lines are for this coverage, and include the field of the species in the other cells. In three PBEsol tests outside metals, a quarter of the coverage moved a line by 0.14 to 0.37 eV, or 14 to 27% of the species' change to the vacuum level. A line also depends on its structure: bonds 0.02 Å shorter moved one molecule's Hf 4f by 0.22 eV.", "substrate": {"about": "Its own lines are of a hole on one atom near the clean slab's middle, which is only 6 Å under its outermost atoms, moved by their initial-state shifts to the mean of that element's atoms there.", "binding_energy_eV": {"Si 2p3/2": {"r²SCAN": 103.64, "HSE06": 103.74, "PBEsol": 103.76}, "Ge 3d5/2": {"r²SCAN": 33.32, "HSE06": 33.42, "PBEsol": 33.37}}, "standard_deviation_of_those_atoms'_levels_in_r²SCAN_eV": {"Si": 0.15, "Ge": 0.1}, "electronic_permittivity_in_the_slab's_middle_in_r²SCAN": 12.2, "change_of_the_vacuum_level_from_the_clean_face's_in_r²SCAN_eV": 0.09}, "lines": [{"line": "O 1s", "atom": "O1", "which_is": "O in O2, bonded to O, and to Si of the surface", "atoms_like_it_with_itself": 2, "bond_lengths_ang": {"O": [1.49], "surface Si": [1.68]}, "height_over_the_clean_face's_outermost_heavy_atom_ang": -0.6, "doubt": "Its energy was slow to settle, probably as electrons drifted into a level that the hole pulls down. So every functional's value may include some or all of that transfer, and a measured line may be split, or lie higher. ", "binding_energy_eV": {"r²SCAN": 536.04, "HSE06": 536.26, "PBEsol": 536.04}, "shifts": [{"from": "free H2O's O bonded to 2 H", "eV": {"r²SCAN": -3.86, "HSE06": -3.64, "PBEsol": -3.87}, "initial-state_part_in_r²SCAN_eV": 1.26, "final-state_part_in_r²SCAN_eV": -5.12}], "in_r²SCAN": {"bader_charge_without_and_with_the_hole_e": [-0.85, -0.56], "species'_gain_of_bader_electrons_with_the_hole": 0.64, "range_of_the_like_atoms'_initial-state_shifts_from_this_one_eV": [0.0, 0.21], "correction_for_the_hole's_images_already_included_eV": 2.28}}, {"line": "Si 2p3/2", "atom": "Si2", "which_is": "surface Si bonded to 2 Si and Ge, and to O of the species", "atoms_like_it_with_itself": 1, "bond_lengths_ang": {"Si": [2.35, 2.39], "Ge": [2.38], "species O": [1.69]}, "height_over_the_clean_face's_outermost_heavy_atom_ang": -2.8, "binding_energy_eV": {"r²SCAN": 104.42, "HSE06": 104.54, "PBEsol": 104.45}, "shifts": [{"from": "the substrate's own line", "eV": {"r²SCAN": 0.78, "HSE06": 0.8, "PBEsol": 0.69}, "initial-state_part_in_r²SCAN_eV": 0.46, "final-state_part_in_r²SCAN_eV": 0.32}], "in_r²SCAN": {"bader_charge_without_and_with_the_hole_e": [0.91, -0.09], "correction_for_the_hole's_images_already_included_eV": 2.21}}, {"line": "Si 2p3/2", "atom": "Si3", "which_is": "surface Si bonded to O and 2 Ge, and to O of the species", "atoms_like_it_with_itself": 1, "bond_lengths_ang": {"O": [1.65], "Ge": [2.41, 2.42], "species O": [1.68]}, "height_over_the_clean_face's_outermost_heavy_atom_ang": -0.9, "binding_energy_eV": {"r²SCAN": 105.22, "HSE06": 105.32, "PBEsol": 105.16}, "shifts": [{"from": "the substrate's own line", "eV": {"r²SCAN": 1.58, "HSE06": 1.58, "PBEsol": 1.4}, "initial-state_part_in_r²SCAN_eV": 0.9, "final-state_part_in_r²SCAN_eV": 0.68}], "in_r²SCAN": {"bader_charge_without_and_with_the_hole_e": [1.82, 1.35], "correction_for_the_hole's_images_already_included_eV": 2.32}}], "agreement_of_the_functionals": {"shifts_whose_sign_they_agree_on": 3, "shifts_whose_sign_they_disagree_on": 0, "their_mean_span": "0.18 eV, or 8% of the shifts' mean size"}, "clean_face's_top_atoms'_binding_energies_in_r²SCAN_eV": ["O bonded to H and Si, 0.0 Å deep: 536.54", "Si bonded to O and 3 Ge, 1.5 Å deep: 104.56", "Si bonded to O, Si and 2 Ge, 1.6 Å deep: 104.53", "Si bonded to O, 2 Si and Ge, 1.6 Å deep: 104.51"], "structure": {"about": "In Å, with z along the outward normal. The atoms with lines are numbered, and the rest of the species and the slab's nearest atoms follow.", "cell_ang": [[11.067, 0.0, 0.0], [0.0, 11.067, 0.0], [0.0, 0.0, 22.0]], "atoms": ["O1 0.00 0.00 0.00", "Si2 0.79 1.17 -2.24", "Si3 -0.27 -1.62 -0.33", "O -0.48 0.73 -1.21", "O -0.72 -2.34 1.09", "H -1.56 -2.07 1.47", "Si -0.69 2.48 -3.52", "Ge 2.62 1.92 -0.91", "Si 1.97 -0.39 -3.61", "Ge 1.72 -2.89 -0.84", "Ge -1.96 -1.91 -2.04", "H 2.19 2.33 0.50", "H 2.30 -3.44 0.47", "Ge -3.00 -3.82 -0.96"]}, "run_times": ["the ground state of a slab in VASP, in PBEsol and then r²SCAN, with its answer to a field (86 atoms): 710 s on 16 vCPUs (Intel Xeon).", "the ground state of a slab in VASP, in PBEsol and then r²SCAN and then HSE06 (86 atoms): 1,130 s on 16 vCPUs (AMD EPYC).", "a core hole of a slab in VASP, in PBEsol and then r²SCAN, 3 runs (86 atoms): 479 to 531 s each on 16 vCPUs (AMD EPYC).", "a core hole of a slab in VASP, in PBEsol and then r²SCAN and then HSE06, 3 runs (86 atoms): 646 to 1,107 s each on 16 vCPUs (AMD EPYC)."]}